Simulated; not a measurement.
{"formula": "Sr2ZnHfSe5", "space_group": "Cmc2_1", "property": "effective masses", "method": {"name": "r²SCAN+rVV10 without spin–orbit coupling or phonons, as the bare bands' conductivity masses, averaged over each edge's carriers at 300 K", "program": "The DFT code and BoltzTraP2 26.3.1", "known_error": "In our tests against HSE06 with spin–orbit coupling, r²SCAN's mean masses were 8% off for the electrons of 12 semiconductors and 13% off for the holes of nine, which were mostly too light."}, "notes": ["A carrier's mass is the harmonic mean over directions.", "The distance to the next band is the least at one k-point, among the states within 0.1 eV of the edge.", "Coordinates of k are in the reciprocal axes of the conventional cell."], "caution": "The crystal's structure or ground state is in some doubt; see the notes after the results.", "structure": {"cell": {"a": 4.018, "b": 17.902, "c": 12.694}, "sites": [["Sr", "4a", 0, 0.1098, 0], ["Sr", "4a", 0, 0.1251, 0.3697], ["Zn", "4a", 0, 0.4436, 0.2408], ["Hf", "4a", 0, 0.2088, 0.6654], ["Se", "4a", 0, 0.0588, 0.6331], ["Se", "4a", 0, 0.2855, 0.0232], ["Se", "4a", 0, 0.3032, 0.3106], ["Se", "4a", 0, 0.3544, 0.6801], ["Se", "4a", 0, 0.5006, 0.4081]], "relaxed_in": "r²SCAN+rVV10", "starting_structure": "a calculated one from the Alexandria database"}, "values": {"electron_mass_mₑ": 0.47, "electron_masses_by_direction_mₑ": {"along a": 0.19, "along c": 1.0, "along b": 5.5}, "electron_density_of_states_mass_mₑ": 0.86, "effective_density_of_conduction_states_at_300_K_per_cm3": 2e+19, "conduction_bottom_at": "zone-boundary point k = (0, 1, 0)", "distance_to_the_next_conduction_band_eV": 0.22, "hole_mass_mₑ": 0.82, "hole_masses_by_direction_mₑ": {"along c": 0.59, "along a": 0.85, "along b": 1.2}, "hole_density_of_states_mass_mₑ": 0.93, "effective_density_of_valence_states_at_300_K_per_cm3": 2.2e+19, "valence_top_at": "Γ", "distance_to_the_next_valence_band_eV": 0.0}, "ground_state": {"method": "r²SCAN+rVV10", "program": "dft", "energy_above_hull_meV_per_atom": 24, "magnetic_order": "none"}, "notes_on_the_results": {"notes": ["The remaining notes are on the crystal's structure and ground state.", "At its size, the gap in r²SCAN+rVV10 is typically 20 to 40% too narrow, by our tests, and can be under half the real one."]}, "run_times": {"this_property": ["r²SCAN+rVV10 single point with band energies, 6 runs (18 atoms, 81 k-points): from 24 s (bands at 28 k-points) to 2.1 min (bands at 320 k-points) on 16 vCPUs (AMD EPYC), summing to 8.4 min.", "BoltzTraP2, band interpolation and Boltzmann transport (18 atoms, 7 bands, 563 irreducible k-points): 11 s on 4 vCPUs (Intel Xeon).", "Together these used 2.2 vCPU-hours."]}}